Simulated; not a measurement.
{"formula": "AgReCl4", "space_group": "P-1", "property": "Bader charges", "method": {"name": "r²SCAN+rVV10, with Bader's analysis of the density", "program": "our DFT code", "known_error": "In our tests on over 100 crystals, our DFT code's and VASP's mean charges of an element differed by 0.01 e in the median, and by about 0.3 e at most, in perchlorates, where our DFT code's match a calculation with all the electrons."}, "notes": ["A Bader charge is not an oxidation state: in a salt it's usually smaller, and in an alloy it also counts how the atoms share the space.", "Our own script averages the atoms' charges, and gives any maximum of the density on a bond between two like atoms of a non-metal or metalloid to those atoms.", "The values leave out spin–orbit coupling.", "The remaining notes are on the crystal's structure and ground state.", "Without a U, the gap in r²SCAN+rVV10 of a compound with moments on an open d shell can be several times too narrow.", "The magnetic orders were compared without spin–orbit coupling, which is strong on Re, and can change which is lowest.", "r²SCAN+rVV10 can choose the wrong magnetic order, or give one to a crystal that really has none."], "caution": "The crystal's structure or ground state is in some doubt; see the notes after the results.", "values": {"mean_charges_e": {"Ag": 0.64, "Re": 1.35, "Cl": -0.5}, "mean_basin_volumes_Å3": {"Ag": 19.6, "Re": 16.1, "Cl": 26.4}}, "structure": {"cell": {"a": 6.961, "b": 7.783, "c": 6.545, "alpha": 65, "beta": 76.05, "gamma": 61.81}, "sites": [["Ag", "2i", 0.218, 0.0246, 0.6325], ["Re", "2i", 0.3365, 0.5113, 0.4914], ["Cl", "2i", 0.2005, 0.8072, 0.174], ["Cl", "2i", 0.1034, 0.7197, 0.7011], ["Cl", "2i", 0.4022, 0.3126, 0.2763], ["Cl", "2i", 0.314, 0.2297, 0.8034]], "relaxed_in": "r²SCAN+rVV10", "starting_structure": "a calculated one from the Alexandria database"}, "ground_state": {"method": "r²SCAN+rVV10", "program": "our DFT code", "energy_above_hull_meV_per_atom": 38, "magnetic_order": "antiferromagnetic"}, "notes_on_the_results": {"notes": ["The remaining notes are on the crystal's structure and ground state.", "The crystal's relaxation moved far from the starting structure."]}, "run_times": {"this_property": ["Our DFT code, r²SCAN+rVV10 single point with Bader charges (12 atoms, 150 k-points, spin-polarised): 1.9 min on 16 vCPUs (Intel Xeon)."]}}